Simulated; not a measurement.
{"formula": "BaMg6Ga4", "space_group": "P-6m2", "property": "electric field gradients and quadrupole couplings", "method": {"name": "r²SCAN", "program": "dft", "known_error": "In our tests on 74 crystals, 83 quadrupole couplings of various elements lay typically 10% from the measured ones, and within 25% four times in five, though small ones can be far off."}, "notes": ["The gradients are for atoms at rest. Vzz is the tensor's principal value of largest size. A coupling is the size of eQVzz/h, for the isotope's tabulated quadrupole moment Q (Stone, IAEA, INDC(NDS)-0833, 2021). A site's number counts its element's sites in the structure's order."], "caution": "Some of these results are doubtful; see the notes after them.", "structure": {"cell": {"a": 7.92, "c": 4.492}, "sites": [["Ba", "1a", 0, 0, 0], ["Mg", "3j", 0.5328, 0.4672, 0], ["Mg", "3k", 0.2066, 0.7934, 0.5], ["Ga", "1c", "1/3", "2/3", 0], ["Ga", "3k", 0.7904, 0.2096, 0.5]], "relaxed_in": "r²SCAN", "starting_structure": "a calculated one from the Open Quantum Materials Database"}, "values": {"sites": {"Ba": {"Vzz_1e21_V_per_m2": -1.03, "asymmetry": 0.0, "isotope": "137Ba", "quadrupole_coupling_size_MHz": 5.9, "highest_NQR_line_MHz": 2.95}, "Mg1": {"Vzz_1e21_V_per_m2": 0.27, "asymmetry": 0.24, "isotope": "25Mg", "quadrupole_coupling_size_MHz": 1.32, "highest_NQR_line_MHz": 0.391}, "Mg2": {"Vzz_1e21_V_per_m2": 0.16, "asymmetry": 0.57, "isotope": "25Mg", "quadrupole_coupling_size_MHz": 0.781, "highest_NQR_line_MHz": 0.222}, "Ga1": {"Vzz_1e21_V_per_m2": -1.43, "asymmetry": 0.0, "Vzz_axis": "along c", "isotope": "69Ga", "quadrupole_coupling_size_MHz": 5.91, "highest_NQR_line_MHz": 2.95}, "Ga2": {"Vzz_1e21_V_per_m2": 3.72, "asymmetry": 0.24, "Vzz_axis": "at right angles to c", "isotope": "69Ga", "quadrupole_coupling_size_MHz": 15.4, "highest_NQR_line_MHz": 7.76}}}, "ground_state": {"method": "r²SCAN", "program": "dft", "energy_above_hull_meV_per_atom": 0, "magnetic_order": "none"}, "notes_on_the_results": {"notes": ["By Löwdin's projections, Ga1's p orbital along the axis of Vzz holds 1.37 electrons, and the two across it 1.30 each on average; Ga2's p orbital along the axis of Vzz holds 0.83 electrons, and the two across it 1.11 each on average. These counts move charge from anions to cations, so they compare only between sites with like neighbours, and to about 0.03 electron. In our tests such counts followed large changes of a gradient, but not always those of about 10%.", "At Ba, Mg1 and Mg2, a coarser mesh of k-points may change the gradient by up to a quarter, or by 0.04 × 10²¹ V/m² where it is small."]}, "run_times": {"this_property": ["r²SCAN single point with electric field gradients, 2 runs (11 atoms): 27 s (539 k-points) and 44 s (896 k-points) on 4 vCPUs (AMD EPYC).", "r²SCAN single point (11 atoms, 539 k-points): 36 s on 4 vCPUs (AMD EPYC).", "Together these used 7.1 vCPU-minutes."]}}